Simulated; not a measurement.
{"formula": "Sr2Zn3As2O2", "space_group": "I4/mmm", "property": "spin–orbit splittings at the band edges", "method": {"name": "r²SCAN with spin–orbit coupling", "program": "dft", "known_error": "In our tests on 11 semiconductors with no atom heavier than tellurium, r²SCAN's split-off energies were typically 5% under the measured ones (in Carrier and Wei, arXiv:cond-mat/0403409), while its gaps are usually too narrow, and its spin splittings have had only one test against measurement (Sakano et al., arXiv:1205.3005)."}, "notes": ["The bands, and so the gap, were made self-consistent with spin–orbit coupling, with no atom moved.", "The crystal has an inversion, which with time reversal keeps every level twofold, so no band's spins are split.", "Coordinates of k are in the reciprocal axes of the conventional cell.", "The remaining notes are on the crystal's structure and ground state.", "The gap of an oxide of Zn, Cd, In or tetravalent Sn in r²SCAN is often half the real one."], "values": {"r²SCAN_gap_without_the_coupling_eV": 1.07, "r²SCAN_gap_with_the_coupling_eV": 0.97, "valence_top_at": "Γ", "conduction_bottom_at": "zone-boundary point k = (0, 0, 1)", "valence_spin_splitting_meV": 0, "valence_spin_splitting_coefficient_α_eV_Å": 0, "conduction_spin_splitting_meV": 0, "conduction_spin_splitting_coefficient_α_eV_Å": 0}, "structure": {"cell": {"a": 4.081, "c": 18.977}, "sites": [["Sr", "4e", 0, 0, 0.4153], ["Zn", "2a", 0, 0, 0], ["Zn", "4d", 0, 0.5, 0.25], ["As", "4e", 0, 0, 0.1693], ["O", "4c", 0, 0.5, 0]], "relaxed_in": "r²SCAN", "starting_structure": "a calculated one from the Materials Project"}, "ground_state": {"method": "r²SCAN", "program": "dft", "energy_above_hull_meV_per_atom": 0, "magnetic_order": "none"}, "notes_on_the_results": {"notes": ["Without the coupling, neither edge is a threefold level that lies clear of the other bands, so no split-off energy is given."]}, "run_times": {"this_property": ["r²SCAN+SOC single point with band energies (9 atoms, 64 k-points, with a search for the band edges over many further k-points): 8 s on 16 vCPUs (AMD EPYC)."]}}